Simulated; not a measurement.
{"series": "Reduction of Fe(III) with 4 × L, at a net charge of −1, to Fe(II), with no proton", "what_changes": "the ligand L", "about": "These values are gathered from the members' own records, and the series may have further members that aren't given here. A pair of members is compared in the methods that have both. The methods disagree on it if two put it in opposite orders, each by more than any stated margin, and it's otherwise too close to tell if one is within that margin. Signs are counted likewise. A percentage is null where the mean size is within the margin. Agreement between methods doesn't show that they're right.", "quantities": [{"quantity": "standard potential against the hydrogen electrode, in V, with 12 outer waters", "methods_and_checks": ["Single points in def2-TZVPD and SMD water, with any CCSD(T) in a local approximation (DLPNO) and near its basis limit, on B3LYP-D4's structures and vibrations of the lowest forms that a learned potential proposed, at 25 °C. Any CCSD(T) has ωB97M-V's outer waters. All methods share their arrangements, which scatter by about 6 kJ/mol a solute, so small differences between members may be chance. Against 76 potentials that were measured, or follow from measured constants, ωB97M-V's values with 12 outer waters were 0.20 V off on average (34% of their mean size), with a mean error of +0.12. The other methods' average misses were: PBE0-D3(BJ) 0.19, r²SCAN-D4 0.31, CCSD(T) 0.08 (on 12). Between like-charged cases that differ only in the ion or the ligand, the 104 changes were off by 35% of their measured mean size, and 96% of the 83 of 0.2 V or more had the right sign. Within one oxidation state, the 46 changes were off by 14% of their measured mean size, and 100% of the 35 of 0.2 V or more had the right sign. The check of ωB97M-V, whose marks were 0.3 V, 50% and 85%, was passed."], "members": [{"member": "chloride", "note": "[FeCl₄]⁻ + e⁻ ⇌ [FeCl₄]²⁻.", "ωB97M-V": 0.95, "PBE0-D3(BJ)": 0.77, "r²SCAN-D4": 0.14}, {"member": "cyanide", "note": "[Fe(CN)₄(H₂O)₂]⁻ + e⁻ ⇌ [Fe(CN)₄(H₂O)₂]²⁻. Its record lists a doubt.", "ωB97M-V": 0.47, "PBE0-D3(BJ)": 0.45, "r²SCAN-D4": 0.47}, {"member": "fluoride", "note": "[FeF₄(H₂O)₂]⁻ + e⁻ ⇌ [FeF₄(H₂O)₂]²⁻. Its record lists a doubt.", "ωB97M-V": 0.16, "PBE0-D3(BJ)": 0.04, "r²SCAN-D4": -0.45}], "agreement": {"margin": 0.05, "all methods": {"on_each_member's_sign": {"agree": 2, "disagree": 1}, "on_each_pair's_order": {"agree": 2, "disagree": 1}}, "PBE0-D3(BJ) against ωB97M-V": {"on_each_member's_sign": {"agree": 2, "disagree": 0, "too_close_to_tell": 1}, "on_each_pair's_order": {"agree": 3, "disagree": 0}, "mean_difference": -0.107, "mean_absolute_difference_as_percent_of_the_mean_size": 20.3, "mean_absolute_difference_in_changes_between_members_as_percent_of_their_mean_size": 20.3}, "r²SCAN-D4 against ωB97M-V": {"on_each_member's_sign": {"agree": 2, "disagree": 1}, "on_each_pair's_order": {"agree": 2, "disagree": 1}, "mean_difference": -0.473, "mean_absolute_difference_as_percent_of_the_mean_size": 89.9, "mean_absolute_difference_in_changes_between_members_as_percent_of_their_mean_size": 102.5}}}, {"quantity": "standard potential against the hydrogen electrode, in V, with no outer waters", "methods_and_checks": ["Single points in def2-TZVPD and SMD water, with any CCSD(T) in a local approximation (DLPNO) and near its basis limit, on B3LYP-D4's structures and vibrations of the lowest forms that a learned potential proposed, at 25 °C. Each species' form was chosen by ωB97M-V, allowing for outer waters, and so needn't be its lowest without them, or in another method. Against 76 potentials that were measured, or follow from measured constants, ωB97M-V's values with no outer waters were 0.47 V off on average (83% of their mean size), with a mean error of +0.43. The other methods' average misses were: PBE0-D3(BJ) 0.36, r²SCAN-D4 0.27, LC-ωPBE-D3(BJ) 0.44, CCSD(T) 0.29 (on 12). Between like-charged cases that differ only in the ion or the ligand, the 104 changes were off by 29% of their measured mean size, and 99% of the 83 of 0.2 V or more had the right sign. Within one oxidation state, the 46 changes were off by 18% of their measured mean size, and 100% of the 35 of 0.2 V or more had the right sign. The check of ωB97M-V, whose marks were 0.3 V, 50% and 85%, was missed."], "members": [{"member": "chloride", "note": "[FeCl₄]⁻ + e⁻ ⇌ [FeCl₄]²⁻.", "ωB97M-V": 0.7, "PBE0-D3(BJ)": 0.27, "r²SCAN-D4": -0.29, "LC-ωPBE-D3(BJ)": 0.61}, {"member": "cyanide", "note": "[Fe(CN)₄(H₂O)₂]⁻ + e⁻ ⇌ [Fe(CN)₄(H₂O)₂]²⁻. Its record lists a doubt.", "ωB97M-V": 0.45, "PBE0-D3(BJ)": 0.17, "r²SCAN-D4": 0.2, "LC-ωPBE-D3(BJ)": 0.23}, {"member": "fluoride", "note": "[FeF₄(H₂O)₂]⁻ + e⁻ ⇌ [FeF₄]²⁻ + 2 H₂O. Its record lists a doubt.", "ωB97M-V": -0.23, "PBE0-D3(BJ)": -0.45, "r²SCAN-D4": -1.0, "LC-ωPBE-D3(BJ)": -0.13}], "agreement": {"margin": 0.05, "all methods": {"on_each_member's_sign": {"agree": 2, "disagree": 1}, "on_each_pair's_order": {"agree": 2, "disagree": 1}}, "PBE0-D3(BJ) against ωB97M-V": {"on_each_member's_sign": {"agree": 3, "disagree": 0}, "on_each_pair's_order": {"agree": 3, "disagree": 0}, "mean_difference": -0.31, "mean_absolute_difference_as_percent_of_the_mean_size": 67.4, "mean_absolute_difference_in_changes_between_members_as_percent_of_their_mean_size": 22.6}, "r²SCAN-D4 against ωB97M-V": {"on_each_member's_sign": {"agree": 2, "disagree": 1}, "on_each_pair's_order": {"agree": 2, "disagree": 1}, "mean_difference": -0.67, "mean_absolute_difference_as_percent_of_the_mean_size": 145.7, "mean_absolute_difference_in_changes_between_members_as_percent_of_their_mean_size": 79.6}, "LC-ωPBE-D3(BJ) against ωB97M-V": {"on_each_member's_sign": {"agree": 3, "disagree": 0}, "on_each_pair's_order": {"agree": 3, "disagree": 0}, "mean_difference": -0.07, "mean_absolute_difference_as_percent_of_the_mean_size": 29.7, "mean_absolute_difference_in_changes_between_members_as_percent_of_their_mean_size": 34.4}}}]}